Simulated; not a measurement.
{"formula": "Li2MgBr4", "space_group": "Cmmm", "property": "point defect", "of": {"defect": "Zn on Li's site"}, "method": {"name": "HSE06 supercell at one k-point, with the atoms held where r²SCAN left them after a search in PBEsol, and corrected for its size", "program": "VASP 6.6.1, with our DFT code for the band gap and the permittivities, and pydefect 0.10.1 for the correction"}, "notes": ["Charges from +1 to −1 were calculated, in a supercell of 56 atoms whose images lie 11.0 Å apart. There, at one mean-value k-point, away from Γ, VASP relaxed eleven defect structures with PBEsol, and then, with r²SCAN, the best at each charge that the defect held. A relaxation stops, often at its first step in the second functional, once it is predicted to gain under 4 meV more in the first or 8 meV in the second, and that gain is counted. One that runs out of steps may have up to 50 meV left. The size correction (after Kumagai and Oba) uses a static permittivity of 9.3 to 10.4 by axis.", "Only the nearest neighbours are listed, so longer bonds may be left out.", "The remaining notes are on the crystal's structure and ground state.", "The gap of a halide in r²SCAN is typically 25 to 35% too narrow, by our tests."], "caution": "Some of these results are doubtful; see the notes after them.", "values": {"host_band_gap_eV": 5.8, "stable_charges": [1, 0, -1], "transition_levels": [{"charges": "+1/0", "above_valence_band_eV": 3.94, "below_conduction_band_eV": 1.87}, {"charges": "0/-1", "above_valence_band_eV": 4.24, "below_conduction_band_eV": 1.57}]}, "structure": {"cell": {"a": 7.791, "b": 11.025, "c": 3.864}, "sites": [["Li", "4e", 0.25, 0.25, 0], ["Mg", "2c", 0.5, 0, 0.5], ["Br", "4g", 0.2615, 0, 0], ["Br", "4j", 0, 0.2579, 0.5]], "relaxed_in": "r²SCAN", "starting_structure": "a calculated one from the Materials Project"}, "ground_state": {"method": "r²SCAN", "program": "our DFT code", "energy_above_hull_meV_per_atom": 2, "magnetic_order": "none"}, "notes_on_the_results": {"notes": ["VASP then ran HSE06 on three of the defect's structures and on the perfect cell, with the atoms held. Those are the states that were stable in r²SCAN or might become so, and the hybrid hasn't tested any other charge. The valence-band top is the perfect cell's highest level, moved by r²SCAN's step from its k-point to the true top, and the gap of 5.8 eV is HSE06's by our DFT code.", "As the Fermi level rises through the gap, the defect's charge goes from +1 to 0, then −1. (+1/0) lies 3.94 eV above the valence-band top and 1.87 eV below the conduction-band bottom. (0/−1) lies 4.24 eV above the valence-band top and 1.57 eV below the conduction-band bottom.", "Counting from the valence-band top, the study from r²SCAN's energies, in the same gap, has (+1/0) at 3.97 eV; (0/−1) at 4.34 eV.", "At a charge of +1, it has 6 Br at 2.63 Å, where Li had 6 Br at 2.75 Å. At a charge of 0, with one unpaired electron and 62% of the atoms' spin on one Zn, it has 6 Br at 2.84 Å, where Li had 6 Br at 2.75 Å. At a charge of −1, it has 6 Br at 3.03 Å, where Li had 6 Br at 2.75 Å.", "HSE06 often makes so wide a gap too narrow, by a few tenths of an eV or, in the widest, by over 2 eV, so levels may lie further from one edge or both than is given, and one just inside the true gap may be missed.", "The remaining notes are on the crystal's structure and ground state.", "Learned potentials relaxed some other structures of this formula and put them higher, and DFT didn't calculate them, so one may still be lower."], "on_the_method": {"known_error": "Twenty donors' levels were 0.13 eV from measured ones on average, but the eight deeper than 0.1 eV were 0.3 off and the worst 1.2."}}, "run_times": {"this_property": ["Our DFT code, r²SCAN single point (7 atoms, 54 k-points): 5 s on 4 vCPUs (Intel Xeon).", "Our DFT code, HSE06 single point with band energies (7 atoms, 45 k-points, bands at 1 k-point): 10 s on 16 vCPUs (Intel Xeon).", "Our DFT code, r²SCAN single point with band energies (7 atoms, 128 k-points, bands at 4 k-points): 6 s on 4 vCPUs (Intel Xeon).", "Our DFT code, r²SCAN DFPT Γ-point phonons, permittivity and Born charges with their ground state (7 atoms, 54 k-points, further k-points of its own for the field's response): 15 s on 16 vCPUs (AMD EPYC).", "pydefect, finite-size charge corrections, 12 runs: 2 to 3 s each on 4 vCPUs (AMD EPYC), summing to 28 s.", "Its runs, timed or not, include those on the perfect crystal, and the semilocal search for the defect's structures."]}}